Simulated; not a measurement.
{"formula": "ScNiPb", "space_group": "P-62m", "property": "plasma frequency and Fermi velocity", "method": {"name": "r²SCAN", "program": "The DFT code and BoltzTraP2 26.3.1", "known_error": "In our tests on 28 metals, its plasma frequencies missed the measured ones by 13% in the median and were mostly too high, most of all in the magnets Fe and FeSn, at 1.7 and 2.6 times the measured."}, "notes": ["BoltzTraP2 interpolated the bands from 294 irreducible k-points. The sums over the Fermi surface are at 300 K, without spin–orbit coupling. The plasma frequency is Drude's, unscreened. All electrons are taken to have one mean free path λ, which isn't calculated. Correlations that make electrons heavier are left out."], "caution": "Some of these results are doubtful; see the notes after them.", "values": {"plasma_frequency_eV": 2.95, "rms_fermi_velocity_1e5_m_per_s": 4.73, "resistivity_times_mean_free_path_1e-16_ohm_m2": 27.8, "lowest_plasma_frequency_eV": 1.09, "highest_plasma_frequency_eV": 4.88, "resistivity_times_mean_free_path_along_best_axis_1e-16_ohm_m2": 10.6, "resistivity_times_mean_free_path_along_worst_axis_1e-16_ohm_m2": 147}, "structure": {"cell": {"a": 7.336, "c": 3.566}, "sites": [["Sc", "3f", 0.3928, 0, 0], ["Ni", "1a", 0, 0, 0], ["Ni", "2d", "1/3", "2/3", 0.5], ["Pb", "3g", 0.7252, 0, 0.5]], "relaxed_in": "r²SCAN", "starting_structure": "a calculated one from the Open Quantum Materials Database"}, "ground_state": {"method": "r²SCAN", "program": "dft", "energy_above_hull_meV_per_atom": 23, "magnetic_order": "none"}, "notes_on_the_results": {"notes": ["The plasma frequency is 1.09 eV in the ab plane and 4.88 along c, with a root mean square of 2.95. On their own k-mesh, these sums have 0.28 states per eV and atom at the Fermi level.", "The resistivity times λ is 147 × 10⁻¹⁶ Ω m² in the ab plane and 10.6 along c, with a harmonic mean of 27.8.", "Its free electrons move almost only along one direction. Such a metal often opens a gap by a Peierls distortion, which needs a larger cell or less symmetry than the relaxation allows."]}, "run_times": {"this_property": ["r²SCAN single point with band energies, 2 runs (9 atoms, 297 k-points): 22 s (bands at 56 k-points) and 29 s (bands at 120 k-points) on 4 vCPUs (Intel Xeon).", "r²SCAN single point with band energies, 3 runs (9 atoms, 297 k-points): from 23 s (bands at 294 k-points) to 30 s (bands at 320 k-points) on 16 vCPUs (Intel Xeon), summing to 77 s.", "BoltzTraP2, band interpolation and Boltzmann transport, 3 runs (9 atoms): from 5 s (6 bands, 56 irreducible k-points) to 5 s (7 bands, 294 irreducible k-points) on 4 vCPUs (AMD EPYC), summing to 15 s.", "Together these used 25 vCPU-minutes."]}}